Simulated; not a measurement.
{"formula": "ScPtGaAl", "space_group": "Cmc2_1", "property": "optical response and colour of a metal", "method": {"name": "r²SCAN", "program": "dft", "known_error": "In our tests on 21 metals, its reflectance near 633 nm missed the measured one by 4 percentage points in the median, but by 19 to 28 in copper, TiN and AuAl₂, and in an earlier test by 38 in VN."}, "notes": ["The spectrum is that of independent particles, without local fields or spin–orbit coupling. The free electrons' damping isn't calculated, but taken as 0.1 eV. The transitions between bands are smeared by 0.1 eV, and their lifetimes, which would smooth peaks and dips, are left out.", "A reflectance is a flat surface's at normal incidence, and the colour is that of its mirror reflection in daylight. They and ε are means over polarisations. The film is free-standing and has that mean ε, and the sunlight is AM1.5G. The sphere is far smaller than the wavelength, and a value for a range is a mean over photon energy.", "The lowest plasmon is taken as the first energy at which ε₁ rises through zero with an ε₂ under 2, or under 5 if that zero is sharp. The strongest peak of energy loss can lie far higher. Over 8 eV ε₁ often grazes zero, so the plasmon can be many eV wide, and another zero could have counted. Its energy hasn't been tested against measurement."], "values": {"unscreened_plasma_energy_of_free_electrons_eV": 4.04, "least_unscreened_plasma_energy_over_polarisations_eV": 3.15, "polarisation_of_plasmon_and_onset": "along a", "lowest_plasmon_eV": 15.9, "interband_onset_eV": null, "reflectance_percent": {"450 nm": 48, "550 nm": 53, "633 nm": 57, "650 nm": 57}, "permittivity_at_633_nm": {"ε1": -2.1, "ε2": 21}, "interband_ε2": {"0.5 eV": 43, "0.75 eV": 29, "1 eV": 25, "1.25 eV": 23, "1.5 eV": 29, "2 eV": 20, "3 eV": 13, "5 eV": 9.5}, "plasmonic_quality_−ε1/ε2_at_633_nm": 0.1, "colour_CIELAB": {"L*": 78, "a*": 1, "b*": 5, "C*": 5}, "sunlight_absorbed_by_an_opaque_piece_percent": 44, "daylight_through_a_10_nm_film_percent": 25, "width_of_hyperbolic_range_eV": 0.0, "absorption_of_a_small_sphere_in_water_um2_per_um3": {"400 to 700 nm": 16, "700 to 1350 nm": 5.1}, "mean_interband_ε2_from_800_to_2500_nm": 28}, "structure": {"cell": {"a": 4.185, "b": 9.751, "c": 6.679}, "sites": [["Sc", "4a", 0, 0.0773, 0], ["Pt", "4a", 0, 0.207, 0.5007], ["Ga", "4a", 0, 0.3732, 0.7956], ["Al", "4a", 0, 0.3598, 0.1952]], "relaxed_in": "r²SCAN", "starting_structure": "a calculated one from the Open Quantum Materials Database"}, "ground_state": {"method": "r²SCAN", "program": "dft", "energy_above_hull_meV_per_atom": 26, "magnetic_order": "none"}, "notes_on_the_results": {"notes": ["The free electrons' plasma energy is 4.04 eV (4.9 along a, 3.8 along b and 3.1 along c). The plasmon is given for light polarised along a, where the crystal conducts best. That polarisation's ε₁ first rises through zero at 1.54 eV, but with an ε₂ of 17 that is too damped to count as a plasmon. The lowest zero that is sharp, or has little loss, is the plasmon at 15.90 eV.", "Up to 8 eV, the mean ε₂ of the transitions between bands has a local peak of 29 at 1.5 eV. For light polarised along a, the ε₂ of the transitions between bands is already over 1 at 0.3 eV, the lowest energy that is looked at, so no onset is given. A clear window, in which it stays under 1 just above the plasmon, is looked for only where the plasmon lies under 5 eV.", "At 633 nm, depending on the polarisation, it reflects 54% along a, 58% along b and 58% along c, a contrast of 4 points.", "The absorption of a small sphere of it in water has no strong, clear peak between 0.5 and 5 eV, but rises to 48 μm² per μm³ by 5 eV. The sphere's plasmon needs ε₁ near −3.5 and a small ε₂.", "From 2.51 eV to 5.71 eV, ε₁ is negative for one polarisation and positive for another, and that is the widest of several such stretches. But to count as hyperbolic it has to be larger in size than ε₂ in both, and no such range is 0.05 eV wide. Within that stretch it comes nearest at 3.52 eV, where ε is 4.4 + 12i along a, 1.0 + 8.2i along b and −4.1 + 12i along c."]}, "run_times": {"this_property": ["r²SCAN single point with independent-particle optics (8 atoms, 540 k-points, 270-point k-mesh for the optics, 107 bands, k·p interpolation between the k-points): 88 s on 4 vCPUs (AMD EPYC)."]}}